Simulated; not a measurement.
{"material": "amorphous Ge₁₆Si₁₁P₆Se₆₇", "nominal_atomic_percent": {"Ge": 16.0, "P": 6.0, "Se": 67.0, "Si": 11.0}, "how_its_cells_were_made": "A learned potential (a NEP) cooled 6 melts of about 100 atoms (starting temperature 1200 K) at 0.7 K/ps, under 0.3 GPa, and another, PET-MAD, annealed them. VASP, in r²SCAN+rVV10 without spin, then relaxed each glass's atoms and volume at 0 K. The melts were cooled under a load, which was chosen to bring six trial glasses near their measured densities. So fast a quench leaves more disorder than a real glass has, and the composition may really crystallise or unmix.", "cell": "Number 2 of 6. One cell's values scatter about the glass's.", "atoms_in_the_cell": {"Ge": 16, "P": 6, "Se": 67, "Si": 11}, "structure": {"method": "A learned potential's quench, last relaxed in r²SCAN+rVV10 by our DFT code.", "cubic_cell_side_angstrom": 14.655, "positions_angstrom": {"Ge": [[12.69, 12.11, 7.52], [12.37, 5.47, 6.42], [2.09, 4.07, 4.92], [3.91, 3.12, 12.8], [2.83, 11.38, 3.02], [7.03, 8.88, 7.63], [4.52, 11.2, 6.21], [8.04, 1.69, 7.42], [9.38, 12.63, 1.96], [4.24, 7.85, 7.56], [4.02, 14.42, 11.66], [4.44, 3.1, 2.56], [2.24, 6.74, 13.04], [1.34, 2.15, 11.68], [9.39, 4.3, 5.56], [5.65, 13.71, 8.43]], "P": [[10.06, 10.47, 6.97], [11.13, 6.65, 11.87], [10.87, 2.48, 5.27], [6.47, 12.09, 11.45], [13.92, 9.19, 11.72], [8.82, 0.31, 3.9]], "Se": [[10.54, 5.01, 10.71], [5.39, 8.9, 9.35], [14.31, 12.42, 9.2], [10.57, 1.35, 11.7], [1.89, 0.27, 5.4], [10.28, 0.89, 6.71], [6.6, 14.63, 6.5], [9.01, 5.57, 3.65], [0.7, 7.59, 11.11], [12.31, 7.2, 4.76], [12.58, 4.84, 2.2], [9.93, 0.56, 13.86], [3.67, 5.09, 1.46], [7.13, 12.03, 9.32], [13.84, 6.35, 8.08], [7.35, 3.26, 5.76], [12.91, 13.61, 5.63], [11.97, 8.37, 10.64], [3.28, 9.11, 2.58], [1.74, 3.11, 13.83], [9.58, 4.36, 14.61], [5.57, 4.82, 12.94], [2.97, 9.4, 6.27], [6.16, 7.01, 6.42], [8.25, 10.9, 0.81], [4.95, 1.06, 13.44], [2.76, 12.47, 0.92], [3.89, 8.56, 13.56], [9.25, 7.63, 12.83], [12.95, 3.18, 5.72], [10.42, 12.4, 8.2], [6.63, 3.16, 1.66], [0.86, 7.37, 0.37], [4.3, 12.04, 11.94], [3.11, 3.24, 10.55], [10.7, 1.55, 3.23], [0.22, 10.15, 9.83], [0.9, 3.28, 3.09], [4.6, 12.42, 4.18], [14.57, 14.51, 2.53], [13.84, 2.54, 10.79], [0.81, 11.32, 4.33], [10.84, 11.65, 12.63], [12.92, 2.55, 14.54], [8.15, 2.41, 9.51], [7.39, 10.15, 12.13], [1.25, 3.43, 7.04], [1.68, 14.45, 11.42], [1.63, 6.39, 5.06], [10.28, 5.27, 7.5], [5.56, 0.67, 10.12], [1.14, 10.97, 0.11], [12.71, 6.3, 13.47], [9.37, 12.76, 4.31], [8.1, 14.6, 1.72], [4.34, 3.43, 4.91], [13.47, 14.11, 13.11], [6.87, 10.78, 6.2], [12.29, 9.85, 6.92], [3.65, 12.58, 7.96], [7.67, 13.58, 12.67], [3.52, 0.98, 2.0], [11.68, 12.89, 1.45], [2.85, 6.3, 8.67], [10.5, 7.88, 1.51], [6.96, 6.92, 0.94], [9.26, 8.87, 8.44]], "Si": [[1.2, 5.72, 7.2], [11.07, 6.3, 3.07], [5.77, 4.99, 0.55], [11.85, 4.57, 0.05], [9.11, 6.58, 0.2], [8.69, 11.61, 13.35], [2.36, 9.04, 0.47], [11.44, 13.45, 13.91], [12.69, 1.55, 12.49], [1.64, 1.12, 3.29], [0.27, 13.51, 4.57]]}}, "density": {"method": "The volume that VASP's r²SCAN+rVV10 gave after the learned potential's quench.", "known_error": "It was about 4% under the measured density in 32 chalcogenide glasses and films.", "g_per_cm3": 3.67}, "thermal_conductivity": {"method": "Calculated by the harmonic theory of Allen and Feldman, in r²SCAN+rVV10 without spin, by our plane-wave PAW DFT code. That relaxed the cell's atoms again at its volume, to 0.003 eV/Å, and found its force constants by perturbation theory, at 300 eV and Γ. They were interpolated to 4×4×4 wavevectors, with the long-ranged forces of the Born charges. A mode's diffusivity sums its couplings to the others by the heat flux, and we gave that sum's delta function a Gaussian's standard deviation of 0.46 meV, which is four spacings of the lower half of the modes. The modes have Bose–Einstein statistics, and the structure is frozen at every temperature. Anharmonicity, the long free paths of sound waves, any electrons' heat and a film's interfaces are left out.", "known_error": "It usually reads low, and it failed its check on changes. For about 35 chalcogenide glasses and films at room temperature, it gave a median of about 0.75 of the measured value, and 0.6 to 1.15 for eight in ten. Most bulk selenides read about 0.7, as did Ge₂Sb₂Te₅, the best-measured film, while one laboratory's films and two Te-rich glasses mostly read high. It followed the changes among bulk Ge–Ga–Se glasses, but among like tellurides it did worse than assuming none. Other temperatures are unchecked, and many such glasses soften or crystallise below 600 K.", "at_300_k_w_per_m_k": 0.128, "along_x_y_and_z_at_300_k_w_per_m_k": [0.151, 0.106, 0.126], "by_temperature_w_per_m_k": {"100 K": 0.113, "150 K": 0.121, "200 K": 0.124, "250 K": 0.126, "300 K": 0.128, "400 K": 0.129, "500 K": 0.13, "600 K": 0.13}}, "dielectric_response": {"method": "Perturbation theory in r²SCAN+rVV10 by our DFT code, on one shifted k-point, with the ions' part from the harmonic modes at Γ. One soft mode can dominate that part in a cell.", "known_error": "These weren't checked against measurements, and defect levels in a quenched cell's gap can inflate them. In 99 chalcogenide cells the electronic constant was a median 6% above that of a method in VASP, and the static one 9%.", "electronic_dielectric_constant": 5.58, "static_dielectric_constant": 7.8, "mean_born_charges_e": {"Ge": 2.29, "P": 1.52, "Se": -1.06, "Si": 2.33}}, "run_times": ["r²SCAN+rVV10 relaxation, perturbation theory with a field and Allen–Feldman sums in our DFT code (100 atoms): 972 s on 16 vCPUs (AMD EPYC)."]}